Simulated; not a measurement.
{"formula": "Lu5Si3O", "space_group": "I4/mcm", "property": "electric field gradients and quadrupole couplings", "method": {"name": "r²SCAN", "program": "dft", "known_error": "In our tests on 74 crystals, none a known magnet or with a U, 83 quadrupole couplings lay typically 10% from the measured ones, but small ones can be far off, and in four salts with nearly degenerate d orbitals Fe's Mössbauer splittings were mostly 1.6 to 3 times too large."}, "notes": ["The gradients are for atoms at rest. Vzz is the tensor's principal value of largest size. A coupling is the size of eQVzz/h, for the isotope's tabulated quadrupole moment Q (Stone, IAEA, INDC(NDS)-0833, 2021). A site's number counts its element's sites in the structure's order.", "Spin–orbit coupling is left out, which can move the gradients at and beside Lu. In our tests it moved some heavy elements' by next to nothing, and Bi's in Bi₂Se₃ by over half.", "The gradients are those of the magnetic state, whose order, uneven filling of the orbitals or slight distortion can give a site a gradient or an asymmetry that the structure's symmetry forbids. Where it makes a site's atoms differ, the largest is given. An NQR line leaves out the hyperfine field of that order, which would split it."], "caution": "The crystal's structure or ground state is in some doubt; see the notes after the results.", "structure": {"cell": {"a": 7.497, "c": 13.017}, "sites": [["Lu", "4c", 0, 0, 0], ["Lu", "16l", 0.1559, 0.6559, 0.1441], ["Si", "4a", 0, 0, 0.25], ["Si", "8h", 0.3602, 0.8602, 0], ["O", "4b", 0, 0.5, 0.25]], "relaxed_in": "r²SCAN", "starting_structure": "a guess, made by putting other elements into a known structure and scaling its cell"}, "values": {"sites": {"Lu1": {"Vzz_1e21_V_per_m2": 27.3, "asymmetry": 0.0, "isotope": "175Lu", "quadrupole_coupling_size_MHz": 2308, "highest_NQR_line_MHz": 495}, "Lu2": {"Vzz_1e21_V_per_m2": -23.2, "asymmetry": 0.19, "isotope": "175Lu", "quadrupole_coupling_size_MHz": 1961, "highest_NQR_line_MHz": 419}, "Si1": {"Vzz_1e21_V_per_m2": 0.44, "asymmetry": 0.0}, "Si2": {"Vzz_1e21_V_per_m2": 2.81, "asymmetry": 0.23}, "O": {"Vzz_1e21_V_per_m2": 0.08, "asymmetry": 0.0, "Vzz_axis": "along c", "isotope": "17O", "quadrupole_coupling_size_MHz": 0.049, "highest_NQR_line_MHz": 0.015}}}, "ground_state": {"method": "r²SCAN", "program": "dft", "energy_above_hull_meV_per_atom": 34, "magnetic_order": "ferromagnetic"}, "notes_on_the_results": {"notes": ["By Löwdin's projections, O's p orbital along the axis of Vzz holds 1.63 electrons, and the two across it 1.64 each on average. These counts move charge from anions to cations, so they compare only between sites with like neighbours, and to about 0.03 electron. In our tests an imbalance of under 0.2 electron followed the gradient poorly.", "At Lu1, Lu2, Si1 and Si2, a coarser mesh of k-points may change the gradient by up to a quarter, or by 0.04 × 10²¹ V/m² where it is small.", "The remaining notes are on the crystal's structure and ground state.", "DFT often gives a metal weak moments that the real one lacks, so this one's may not be real."]}, "run_times": {"this_property": ["r²SCAN single point with electric field gradients, 2 runs (18 atoms, spin-polarised): 61 s (245 k-points) and 2.0 min (600 k-points) on 16 vCPUs (AMD EPYC).", "r²SCAN single point (18 atoms, 245 k-points, spin-polarised): 60 s on 16 vCPUs (AMD EPYC).", "Together these used 65 vCPU-minutes."]}}